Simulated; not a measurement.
{"title": "On InF₃(01-12), SiCl₂(CH₃)₂ hands one Cl to one In atom, and leaves with one of the surface's halogen atoms", "sort": "barrier of a ligand exchange", "process": "A model of a step in thermal atomic layer etching. Materials and reagents are varied systematically, so this pair needn't be a known or workable etch.", "equation": "F* + SiCl₂(CH₃)₂ → Cl* + SiFCl(CH₃)₂", "notation": "A star marks what is bound to the surface. Each gas is the one written molecule, though some would condense or form dimers, as those of Al and Ga do strongly.", "surface": "InF₃(01-12). The reacting atom is one of the top In atoms, chosen for its low coordination. It starts with 6 F as neighbours, of which no F is terminal. Only paths that hand the ligand to that atom were searched.", "series": [{"series": "On fluorides and fluorinated surfaces, SiCl₂(CH₃)₂ hands one Cl to a metal atom, and leaves with one of the surface's halogen atoms", "what_changes": "the surface", "here": "InF₃(01-12)"}, {"series": "On InF₃(01-12), a reagent hands one Cl to one In atom, and leaves with one of the surface's halogen atoms", "what_changes": "the reagent", "here": "SiCl₂(CH₃)₂"}, {"series": "On InF₃(01-12), a compound of Si hands one Cl to one In atom, and leaves with one of the surface's halogen atoms", "what_changes": "the ligands that stay", "here": "SiCl₂(CH₃)₂"}], "method": {"slab": "The slab was cut from the crystal, at r²SCAN+rVV10's lattice, as a stoichiometric and nonpolar one whose ending the learned potential PET-MAD chose. Both its sides were relaxed in r²SCAN+rVV10 before its lowest atoms were held. As it relaxed, the face rebuilt itself, so that its top octahedra share edges in pairs, and none has a terminal F. For this record DFT relaxed all but the 24 held atoms of the slab's 96 (In₂₄F₇₂), in a periodic cell of 11.46 by 11.74 Å at 61° (1.17 nm²) that is 27.5 Å high.", "dft": "Plane-wave PAW DFT, with a cutoff of 570 eV (around which the plane waves fade out), the Γ point alone, Gaussian smearing of 0.02 eV and a dipole correction. Each gas is one molecule in a box, at the same cutoff. Structures were converged on r²SCAN+rVV10's own forces, to 0.03 eV/Å unless a doubt says otherwise, by our optimiser, in which a learned potential only chooses the next point. Each energy is then a single point with a search for lower electronic states, magnetic ones included. The values in HSE06-D3(BJ), rev-vdW-DF2, RPBE and ωB97M-V are such single points on r²SCAN+rVV10's structures, and not those methods' own minima or saddles. RPBE has no dispersion term, so can put a state that dispersion binds, as it does a large adsorbed molecule, far too high.", "search": "Paths were searched with the potential PET-MAD (PET-MAD-S 1.6, learned from r²SCAN without spin), with D3(BJ) added. From 32 choices of reacting atoms it relaxed 213 poses with the bonds half made, tried to climb from 38 of them to saddles, and drove the bonds from 20 other starts, and found 26 paths, repeats included. The choices were of these sorts: Si goes to a bridging F of the same In atom; Si goes to a bridging F that isn't bonded to that In atom. 4 of the lowest paths were then tried in DFT. The record gives one that runs downhill from the gas if there is one, and otherwise the lowest, preferring those without side reactions. Each saddle has a negative curvature in DFT, and was followed down on both sides. A lower path, or another reaction altogether, may exist. Where a path's products lie above its saddle, it was ranked mostly by their energy in the potential. The chosen path began with the reagent's centre already on the anion, so DFT also sought the way there, by drawing that bond apart. The potential also searched for deeper bound states, from about 30 starts in which the ligand had already passed.", "zero_point_terms": "They are harmonic, from the vibrations of 17 atoms at and around the reacting bonds, with all the others held. None is given for a value whose free molecule isn't wholly among those atoms.", "warnings": "The optimiser's points go through the program's interface for dynamics, which can warn of a trajectory's energy whenever the search jumps to an unrelated structure. A real change of electronic state at a given structure shows against its single point, and is then listed as a doubt."}, "known_errors": ["This sort missed our check against the temperatures at which chlorosilanes begin to exchange Cl for F on fluoride powders, which tests only an order. Over 14 cases, the path's highest point over the free reagent in r²SCAN+rVV10 put 16 of 22 like pairs (73%) in the measured order, where the mark was 75% and chance gives 50%. No other reagent or sort of surface was tested. Si(CH₃)₄, which doesn't react, lay above SiCl₄ on 5 of the 5 fluorides that have both values, where the mark was 5 of 6. No single step's measured barrier was found.", "A search with twice the effort and another seed led DFT to a highest saddle or a product over 0.1 eV lower in 8 of 28 repeated cases (by up to 1.19 eV), and to another sort of outcome in 3. On bare oxides alone, it found a lower one in 4 of 7. A finer k-mesh changed 14 cases' energies by 0.003 eV on average (0.4% of their mean size), and by at most 0.01.", "Molecules and crystals passed our check of the changes between like cases, against measured or tabulated enthalpies, which include the vibrations that these energies lack. r²SCAN+rVV10's mean errors, with their shares of the enthalpies' mean size, were 0.17 eV (5%) for 19 sublimations of halides, 0.10 eV (9%) for 13 gaseous dimers and adducts, 0.31 eV (33%) for 9 gas reactions that each exchange two to four F for Cl (half of it from InF₃ alone) and 0.33 eV (35%) for 4 reactions that form gaseous acetylacetonates. In the first two groups its values mostly lie above the enthalpies. On r²SCAN+rVV10's structures the four shares were 4, 8, 50 and 52% in HSE06-D3(BJ); 11, 10, 39 and 46% in rev-vdW-DF2; 43, 42, 41 and 53% in RPBE; 4, 5, 35 and 24% in ωB97M-V.", "Energies are electronic ones, extrapolated to no smearing, with no zero-point, thermal or entropy terms and no spin–orbit coupling. They hold for this slab and coverage, and the slab's size wasn't varied for this case."], "reacting_bonds": {"site_and_mechanism": "Si goes to a bridging F of the same In atom", "bonds_to_form": ["Cl99–In22", "Si97–F91"], "bonds_to_break": ["Si97–Cl99"], "bonds_free_to_break_or_stay": ["F91–In22", "F91–In24"]}, "outcome": "One saddle was found on the path. This path's largest rise is from the path's end to the products apart. Off this path, a larger rise is the leaving molecule's desorption (with any later settling of the surface), after the exchange, from the most strongly bound state that a separate search found.", "values": [{"quantity": "barrier", "definition": "The energy of the saddle less that of the adsorbed complex. The path itself starts 0.19 eV above the latter, and no barrier between those two was calculated.", "eV": {"r²SCAN+rVV10": 0.24, "HSE06-D3(BJ)": 0.19, "rev-vdW-DF2": 0.17, "RPBE": 0.26, "ωB97M-V": 0.24}, "agreement": "The slab's 4 methods with dispersion span 0.07 eV, or 29% of r²SCAN+rVV10's value.", "zero_point_term_to_add_eV": {"r²SCAN+rVV10": -0.01}}, {"quantity": "saddle's energy from the gas", "definition": "The energy of the saddle less that of the reactants apart. It's negative where the saddle lies below the gas's level.", "eV": {"r²SCAN+rVV10": -0.28, "HSE06-D3(BJ)": -0.3, "rev-vdW-DF2": -0.21, "RPBE": 0.62, "ωB97M-V": -0.26}, "agreement": "The slab's 4 methods with dispersion agree on the sign, and span 0.09 eV, or 32% of r²SCAN+rVV10's value. RPBE, without dispersion, has the opposite sign to r²SCAN+rVV10."}, {"quantity": "reverse barrier", "definition": "The energy of the saddle less that of the path's end.", "eV": {"r²SCAN+rVV10": 0.95, "HSE06-D3(BJ)": 0.95, "rev-vdW-DF2": 0.89, "RPBE": 0.9, "ωB97M-V": 0.97}, "agreement": "The slab's 4 methods with dispersion span 0.08 eV, or 8% of r²SCAN+rVV10's value.", "zero_point_term_to_add_eV": {"r²SCAN+rVV10": -0.02}}, {"quantity": "largest rise", "definition": "Each method's own largest rise from one state to a later one, between the reactants and the products, among the path's states that it calculated. In r²SCAN+rVV10 it's from the path's end to the products apart.", "eV": {"r²SCAN+rVV10": 0.44, "HSE06-D3(BJ)": 0.43, "rev-vdW-DF2": 0.32, "RPBE": 0.62, "ωB97M-V": 0.45}, "agreement": "The slab's 4 methods with dispersion span 0.13 eV, or 30% of r²SCAN+rVV10's value."}, {"quantity": "adsorption energy", "definition": "The energy of the adsorbed complex less that of the reactants apart. It's negative where the gas binds, before it reacts. Only places near the reacting sites were searched.", "eV": {"r²SCAN+rVV10": -0.52, "HSE06-D3(BJ)": -0.49, "rev-vdW-DF2": -0.38, "RPBE": 0.37, "ωB97M-V": -0.5}, "agreement": "The slab's 4 methods with dispersion agree on the sign, and span 0.14 eV, or 27% of r²SCAN+rVV10's value. RPBE, without dispersion, has the opposite sign to r²SCAN+rVV10."}, {"quantity": "reaction energy", "definition": "The energy of the products apart less that of the reactants apart. It's negative where the step releases energy. The surface after was relaxed from this path's end, and may not be in its lowest form.", "eV": {"r²SCAN+rVV10": -0.79, "HSE06-D3(BJ)": -0.81, "rev-vdW-DF2": -0.77, "RPBE": -0.62, "ωB97M-V": -0.79}, "agreement": "The slab's 4 methods with dispersion agree on the sign, and span 0.04 eV, or 5% of r²SCAN+rVV10's value. RPBE, without dispersion, has the same sign as r²SCAN+rVV10."}, {"quantity": "reaction energy before anything leaves", "definition": "The energy of the path's end less that of the reactants apart.", "eV": {"r²SCAN+rVV10": -1.22, "HSE06-D3(BJ)": -1.25, "rev-vdW-DF2": -1.1, "RPBE": -0.28, "ωB97M-V": -1.23}, "agreement": "The slab's 4 methods with dispersion agree on the sign, and span 0.15 eV, or 12% of r²SCAN+rVV10's value. RPBE, without dispersion, has the same sign as r²SCAN+rVV10."}, {"quantity": "desorption energy of what leaves", "definition": "The energy of the products apart less that of the path's end. It includes the surface's relaxation afterwards, and no barrier to it was searched for.", "eV": {"r²SCAN+rVV10": 0.44, "HSE06-D3(BJ)": 0.43, "rev-vdW-DF2": 0.32, "RPBE": -0.34, "ωB97M-V": 0.45}, "agreement": "The slab's 4 methods with dispersion agree on the sign, and span 0.13 eV, or 30% of r²SCAN+rVV10's value. RPBE, without dispersion, has the opposite sign to r²SCAN+rVV10."}, {"quantity": "energy of the deepest bound state that a separate search found", "definition": "From the reactants apart. The potential proposed it, and DFT relaxed it. The way into it wasn't calculated. In it the exchange is done, and the molecule that is to leave is still adsorbed. It has the bonds In17–F91 2.34, In22–Cl99 2.56, In24–Cl99 2.53, F91–Si97 1.64, Si97–Cl98 2.05, Si97–C100 1.84 and Si97–C104 1.84 Å.", "eV": {"r²SCAN+rVV10": -1.46, "HSE06-D3(BJ)": -1.41, "rev-vdW-DF2": -1.25, "RPBE": -0.34, "ωB97M-V": -1.43}, "agreement": "The slab's 4 methods with dispersion agree on the sign, and span 0.21 eV, or 14% of r²SCAN+rVV10's value. RPBE, without dispersion, has the same sign as r²SCAN+rVV10."}, {"quantity": "rise from that state", "definition": "The energy of the leaving gas and the surface after the step, less that state's. It is the leaving molecule's desorption (with any later settling of the surface), after the exchange, from the most strongly bound state that a separate search found. It matters only if the molecule reaches that state. The other values count from the path's own states.", "eV": {"r²SCAN+rVV10": 0.67, "HSE06-D3(BJ)": 0.6, "rev-vdW-DF2": 0.48, "RPBE": -0.29, "ωB97M-V": 0.64}, "agreement": "The slab's 4 methods with dispersion span 0.19 eV, or 28% of r²SCAN+rVV10's value. RPBE, without dispersion, has the opposite sign to r²SCAN+rVV10."}], "rate_constants": {"about": "log₁₀ of rates in s⁻¹ over one saddle at one site, by harmonic transition-state theory. Each takes its method's energies, and r²SCAN+rVV10's quantum vibrations of the atoms that the zero-point terms cover, with those under 50 cm⁻¹ raised to that. The spread is that of the methods with dispersion. It isn't the whole error, since tunnelling, other paths, anharmonic motion and the other atoms' entropy are left out. None is given where a barrier is too low for the theory, or from a molecule that the method binds by under 3kT. They haven't been checked against measurements, and aren't rates of growth or etching.", "tables": [{"of": "From the adsorbed complex over the saddle. The molecule can desorb instead, so this doesn't rank gases by how readily they react. Another stretch of the step rises by more than this barrier, so the whole step can be slower.", "rates": [{"celsius": 150, "log10_per_second": {"r²SCAN+rVV10": 9.5, "HSE06-D3(BJ)": 10.0, "rev-vdW-DF2": 10.3, "RPBE": null, "ωB97M-V": 9.5}, "spread_in_decades": 0.8}, {"celsius": 250, "log10_per_second": {"r²SCAN+rVV10": 10.1, "HSE06-D3(BJ)": 10.5, "rev-vdW-DF2": 10.7, "RPBE": null, "ωB97M-V": 10.1}, "spread_in_decades": 0.6}, {"celsius": 350, "log10_per_second": {"r²SCAN+rVV10": 10.4, "HSE06-D3(BJ)": 10.8, "rev-vdW-DF2": 11.0, "RPBE": null, "ωB97M-V": 10.4}, "spread_in_decades": 0.6}]}, {"of": "Backwards from the path's end over the saddle. The molecule can desorb instead, so this doesn't rank gases by how readily they react.", "rates": [{"celsius": 150, "log10_per_second": {"r²SCAN+rVV10": 0.9, "HSE06-D3(BJ)": 0.9, "rev-vdW-DF2": 1.6, "RPBE": null, "ωB97M-V": 0.6}, "spread_in_decades": 1.0}, {"celsius": 250, "log10_per_second": {"r²SCAN+rVV10": 3.1, "HSE06-D3(BJ)": 3.0, "rev-vdW-DF2": 3.6, "RPBE": null, "ωB97M-V": 2.8}, "spread_in_decades": 0.8}, {"celsius": 350, "log10_per_second": {"r²SCAN+rVV10": 4.5, "HSE06-D3(BJ)": 4.5, "rev-vdW-DF2": 5.0, "RPBE": null, "ωB97M-V": 4.3}, "spread_in_decades": 0.7}]}]}, "notes": ["The bond Si97–F91 is already made at the path's start, so the reagent is chemically bound there. A rough scan in DFT found no higher saddle on the way into that adduct."], "states": {"about": "All of these are r²SCAN+rVV10's, unless a key names another method. An atom's number is its place in the cell, and a bonded neighbour is any atom within about 1.3 times the sum of the covalent radii, which at a saddle can be a mere contact. Energies count from the surface before the step, with any arriving gas far away. An imaginary wavenumber is from DFT's curvature along a direction that the optimiser's model gave, so its size is a lower limit. A slab's gap and edges are those of the whole thin slab at its k-points, surface states and underside included, so they aren't the material's own. Where a molecule has no bound empty level, its LUMO is a state of its box. The dipole is the whole cell's, and is positive where its positive end is on top.", "in_order": [{"state": "the surface before the step", "is": "a minimum", "lengths_Å": {"F91–In22": 2.13, "F91–In24": 2.12}, "bonded_neighbours_Å": {"In22": "F41 2.08, F42 2.08, F74 2.09, F86 2.09, F88 2.10, F91 2.13", "In24": "F70 2.06, F61 2.08, F86 2.10, F84 2.10, F77 2.10, F91 2.12", "F91": "In24 2.12, In22 2.13"}, "bader_charges_e": {"In22": 2.23, "In24": 2.23, "F91": -0.73}, "gap_eV": {"r²SCAN+rVV10": 4.74, "HSE06-D3(BJ)": 6.19}, "band_edges_from_the_vacuum_eV": {"r²SCAN+rVV10": {"highest_filled": -9.61, "lowest_empty": -4.86}, "HSE06-D3(BJ)": {"highest_filled": -10.72, "lowest_empty": -4.54}}, "dipole_e_Å": -0.01}, {"state": "the arriving gas", "is": "a molecule of SiC₂H₆Cl₂", "lengths_Å": {"Si97–Cl99": 2.06}, "bonded_neighbours_Å": {"Si97": "C100 1.85, C104 1.85, Cl98 2.06, Cl99 2.06", "Cl99": "Si97 2.06"}, "bader_charges_e": {"Si97": 2.97, "Cl99": -0.79}, "homo_lumo_gap_eV": {"r²SCAN+rVV10": 7.34, "HSE06-D3(BJ)": 7.61}}, {"state": "the adsorbed complex", "is": "a minimum off the path, the lowest that was found with the gas whole, which may lie at another site", "energy_eV": -0.52, "lengths_Å": {"Si97–Cl99": 2.08, "Cl99–In22": 3.28, "Cl98–In21": 3.51}, "bonded_neighbours_Å": {"In21": "F41 2.08, F44 2.08, F71 2.09, F35 2.09, F76 2.09, F89 2.15", "In22": "F41 2.08, F88 2.09, F74 2.09, F86 2.09, F42 2.09, F91 2.14", "Si97": "C104 1.84, C100 1.85, Cl98 2.06, Cl99 2.08", "Cl98": "Si97 2.06", "Cl99": "Si97 2.08"}, "bader_charges_e": {"In21": 2.23, "In22": 2.23, "Si97": 2.96, "Cl98": -0.77, "Cl99": -0.77, "sum over the atoms from the gas": 0.06}, "gap_eV": {"r²SCAN+rVV10": 3.41, "HSE06-D3(BJ)": 4.33}, "dipole_e_Å": 0.48}, {"state": "the path's start", "is": "a minimum", "energy_eV": -0.33, "lengths_Å": {"Cl99–In22": 2.51, "Si97–F91": 1.95, "Si97–Cl99": 2.26, "F91–In22": 3.34, "F91–In24": 2.07}}, {"state": "the saddle", "is": "a saddle", "energy_eV": -0.28, "lengths_Å": {"Cl99–In22": 2.45, "Si97–F91": 1.79, "Si97–Cl99": 2.53, "F91–In22": 3.5, "F91–In24": 2.11}, "angles_deg": {"Si97–Cl99–In22": 124, "F91–In22–Cl99": 51, "Cl99–Si97–F91": 76, "In22–F91–Si97": 107, "In24–F91–Si97": 148}, "imaginary_wavenumber_per_cm": 70, "bonded_neighbours_Å": {"In22": "F41 2.07, F86 2.08, F42 2.09, F88 2.12, F74 2.12, Cl99 2.45", "In24": "F70 2.03, F86 2.05, F61 2.05, F84 2.10, F91 2.11, F77 2.12", "F91": "Si97 1.79, In24 2.11", "Si97": "F91 1.79, C100 1.85, C104 1.86, Cl98 2.12, Cl99 2.53", "Cl99": "In22 2.45, Si97 2.53"}, "bader_charges_e": {"In22": 2.15, "In24": 2.24, "F91": -0.86, "Si97": 2.96, "Cl99": -0.61}, "gap_eV": {"r²SCAN+rVV10": 2.54, "HSE06-D3(BJ)": 3.5}, "dipole_e_Å": -0.19}, {"state": "the path's end", "is": "a minimum", "energy_eV": -1.22, "lengths_Å": {"Cl99–In22": 2.36, "Si97–F91": 1.66, "Si97–Cl99": 3.91, "F91–In22": 4.12, "F91–In24": 2.23}, "bonded_neighbours_Å": {"In22": "F41 2.08, F42 2.10, F86 2.11, F88 2.14, F74 2.15, Cl99 2.36", "In24": "F86 2.02, F70 2.04, F61 2.05, F84 2.09, F77 2.10, F91 2.23", "F91": "Si97 1.66, In24 2.23", "Si97": "F91 1.66, C104 1.83, C100 1.84, Cl98 2.04", "Cl99": "In22 2.36"}, "bader_charges_e": {"In22": 2.12, "In24": 2.24, "F91": -0.86, "Si97": 3.06, "Cl99": -0.61}, "gap_eV": {"r²SCAN+rVV10": 2.69, "HSE06-D3(BJ)": 3.65}, "dipole_e_Å": 0.09}, {"state": "the surface after the step", "is": "a minimum", "lengths_Å": {"Cl99–In22": 2.55}, "bonded_neighbours_Å": {"In22": "F41 2.07, F42 2.08, F86 2.08, F74 2.10, F88 2.10, Cl99 2.55", "In24": "F70 2.05, F61 2.08, F86 2.09, F84 2.10, F77 2.11, Cl99 2.54", "Cl99": "In24 2.54, In22 2.55"}, "bader_charges_e": {"In22": 2.16, "In24": 2.16, "Cl99": -0.57}, "gap_eV": {"r²SCAN+rVV10": 3.77, "HSE06-D3(BJ)": 4.81}, "band_edges_from_the_vacuum_eV": {"r²SCAN+rVV10": {"highest_filled": -8.6, "lowest_empty": -4.84}, "HSE06-D3(BJ)": {"highest_filled": -9.32, "lowest_empty": -4.51}}, "dipole_e_Å": -0.01, "other_bonds_since_the_reactants": "In24–Cl99 formed"}, {"state": "the leaving gas", "is": "a molecule of SiC₂H₆ClF", "lengths_Å": {"Si97–F91": 1.6}, "bonded_neighbours_Å": {"F91": "Si97 1.60", "Si97": "F91 1.60, C100 1.84, C104 1.84, Cl98 2.06"}, "bader_charges_e": {"F91": -0.87, "Si97": 3.08}, "homo_lumo_gap_eV": {"r²SCAN+rVV10": 7.41, "HSE06-D3(BJ)": 7.7}}]}, "structures": {"about": "Positions in Å of the reacting groups and the atoms that hold them, with the vacuum along +z. The minima and saddles are r²SCAN+rVV10's. The slab is periodic in its plane, so two bonded atoms may be printed a cell apart.", "the path's start": "In22 1.85 -0.07 15.01; In24 4.53 -2.63 14.89; F41 0.20 1.04 15.58; F42 1.48 0.65 13.09; F61 4.44 -3.38 12.98; F70 5.69 -4.19 15.49; F74 3.30 1.34 15.61; F77 2.74 -3.64 15.46; F84 6.37 -1.64 14.63; F86 3.39 -1.09 14.11; F88 0.39 -1.52 14.58; F91 4.34 -1.57 16.66; Si97 3.62 -1.57 18.47; Cl98 2.42 -1.45 20.25; Cl99 1.75 -0.99 17.34; C100 3.98 -3.39 18.54; H101 4.81 -3.70 17.91; H102 4.17 -3.68 19.57; H103 3.09 -3.94 18.22; C104 4.78 -0.17 18.80; H105 4.30 0.76 18.50; H106 4.99 -0.10 19.87; H107 5.71 -0.27 18.24", "the saddle": "In22 1.84 -0.08 15.07; In24 4.53 -2.66 14.85; F41 0.16 1.02 15.58; F42 1.49 0.61 13.13; F61 4.43 -3.42 12.95; F70 5.69 -4.21 15.48; F74 3.29 1.39 15.59; F77 2.75 -3.64 15.46; F84 6.36 -1.65 14.61; F86 3.43 -1.08 14.17; F88 0.38 -1.53 14.60; F91 4.49 -1.68 16.71; Si97 4.07 -1.75 18.46; Cl98 2.94 -1.24 20.18; Cl99 1.94 -0.95 17.35; C100 4.00 -3.60 18.53; H101 4.69 -4.07 17.83; H102 4.23 -3.92 19.54; H103 2.98 -3.93 18.30; C104 5.60 -0.77 18.82; H105 5.45 0.27 18.52; H106 5.82 -0.77 19.89; H107 6.46 -1.15 18.26", "the path's end": "In22 1.81 -0.10 15.12; In24 4.54 -2.67 14.86; F41 0.10 1.01 15.56; F42 1.53 0.59 13.16; F61 4.42 -3.40 12.95; F70 5.71 -4.24 15.45; F74 3.22 1.46 15.57; F77 2.79 -3.66 15.46; F84 6.37 -1.66 14.65; F86 3.52 -1.02 14.30; F88 0.36 -1.53 14.47; F91 4.91 -2.07 16.97; Si97 5.22 -2.84 18.41; Cl98 4.58 -1.53 19.83; Cl99 1.92 -1.08 17.26; C100 4.20 -4.36 18.39; H101 4.53 -5.03 17.59; H102 4.29 -4.89 19.34; H103 3.15 -4.11 18.24; C104 7.04 -3.02 18.49; H105 7.52 -2.04 18.51; H106 7.33 -3.57 19.38; H107 7.42 -3.55 17.61", "the deeper bound state": "In17 7.26 -5.31 15.00; In22 1.96 0.00 14.98; In24 4.40 -2.52 14.93; F41 0.35 1.09 15.67; F42 1.38 0.62 13.09; F61 4.43 -3.33 13.03; F70 5.67 -4.02 15.53; F74 3.20 1.58 15.58; F77 2.75 -3.73 15.44; F84 6.25 -1.50 14.87; F86 3.42 -1.01 13.88; F88 0.46 -1.47 14.88; F91 8.07 -5.47 17.19; Si97 8.24 -4.42 18.44; Cl98 8.01 -5.62 20.08; Cl99 3.33 -1.19 16.80; C100 6.87 -3.20 18.33; H101 6.99 -2.61 17.42; H102 5.90 -3.70 18.31; H103 6.90 -2.53 19.19; C104 9.96 -3.75 18.38; H105 10.35 -3.59 19.39; H106 10.62 -4.43 17.85; H107 9.96 -2.78 17.87"}, "run_times": ["search for a molecule's low forms with the learned potential OrbMol-v2, 2 runs (11 atoms): 19 s each on 8 vCPUs (AMD EPYC).", "search for the step's paths with the learned potential PET-MAD and D3(BJ) (107 atoms): 5,116 s on 16 vCPUs (AMD EPYC).", "r²SCAN+rVV10 relaxation, with the learned potential PET-MAD choosing the steps, 12 runs (96 to 107 atoms): 25 to 120 s each on 16 vCPUs (AMD EPYC, Intel Xeon).", "r²SCAN+rVV10 single point, with a search for lower electronic states, 15 runs (96 to 107 atoms): 40 to 89 s each on 16 vCPUs (AMD EPYC, Intel Xeon).", "r²SCAN+rVV10 relaxation of a molecule in the DFT code, with the learned potential PET-MAD choosing the steps, 3 runs (11 atoms): 19 to 30 s each on 8 vCPUs (AMD EPYC).", "r²SCAN+rVV10 single point of a molecule in the DFT code, with a search for lower electronic states, 5 runs (11 atoms): 28 to 40 s each on 8 vCPUs (AMD EPYC).", "r²SCAN+rVV10 search for saddles and their ends in the DFT code, with the learned potential PET-MAD choosing the steps, 2 runs (107 atoms): 446 to 666 s each on 16 vCPUs (AMD EPYC).", "rev-vdW-DF2 single point of a molecule in the DFT code, with a search for lower electronic states, 4 runs (11 atoms): 21 to 32 s each on 8 vCPUs (AMD EPYC).", "RPBE single point of a molecule in the DFT code, with a search for lower electronic states, 4 runs (11 atoms): 11 to 16 s each on 8 vCPUs (AMD EPYC).", "HSE06-D3(BJ) single point of a molecule in the DFT code, with a search for lower electronic states, 4 runs (11 atoms): 25 to 34 s each on 8 vCPUs (AMD EPYC).", "ωB97M-V single point of a molecule in the DFT code, with a search for lower electronic states, 2 runs (11 atoms): 68 to 112 s each on 8 vCPUs (AMD EPYC).", "rev-vdW-DF2 single point, with a search for lower electronic states, 4 runs (96 to 107 atoms): 25 to 47 s each on 16 vCPUs (AMD EPYC).", "RPBE single point, with a search for lower electronic states, 4 runs (96 to 107 atoms): 19 to 96 s each on 16 vCPUs (AMD EPYC, Intel Xeon).", "HSE06-D3(BJ) single point, with a search for lower electronic states, 3 runs (96 atoms): 14 to 15 s each on one H200.", "ωB97M-V single point, with a search for lower electronic states, 2 runs (96 atoms): 20 to 21 s each on one H200.", "rev-vdW-DF2 single points on 4 structures in the DFT code, with a search for lower electronic states (107 atoms): 142 s on 16 vCPUs (AMD EPYC).", "RPBE single points on 4 structures in the DFT code, with a search for lower electronic states (107 atoms): 83 s on 16 vCPUs (AMD EPYC).", "HSE06-D3(BJ) single points on 4 structures in the DFT code, with a search for lower electronic states (107 atoms): 59 s on one H200.", "ωB97M-V single points on 4 structures in the DFT code, with a search for lower electronic states (107 atoms): 104 s on one H200.", "r²SCAN+rVV10 force constants by finite differences in the DFT code, 5 runs (96 to 107 atoms): 379 to 696 s each on 16 vCPUs (AMD EPYC).", "r²SCAN+rVV10 force constants by finite differences in the DFT code, 2 runs (11 atoms): 143 to 150 s each on 8 vCPUs (AMD EPYC).", "search for bound states with the learned potential PET-MAD and D3(BJ) (107 atoms): 335 s on 16 vCPUs (AMD EPYC).", "HSE06-D3(BJ) single point, with a search for lower electronic states (107 atoms): 20 s on one H100.", "ωB97M-V single point, with a search for lower electronic states, 2 runs (96 to 107 atoms): 24 to 35 s each on one H100.", "search for low forms with the learned potential PET-MAD and D3(BJ) (96 atoms): 831 s on 16 vCPUs (AMD EPYC).", "r²SCAN+rVV10 relaxation of a molecule in the DFT code, with the learned potential OrbMol-v2 choosing the steps, 2 runs (11 atoms): 19 to 20 s each on 16 vCPUs (AMD EPYC).", "a run of the DFT code that needed more memory, 2 runs (11 atoms): 52 to 53 s each on 8 vCPUs (AMD EPYC).", "ωB97M-V single point of a molecule in the DFT code, with a search for lower electronic states, 2 runs (11 atoms): 19 to 21 s each on one H200."]}